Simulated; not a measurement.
{"film": "amorphous In–Zn oxide (In:Zn = 1:1)", "defect": "one added H", "method": "Plane-wave PAW DFT in VASP 6.6.1, with the potentials In_d, Ga_d_GW, Zn, O and H, at 450 eV, in a periodic amorphous cell of about 72 metal atoms, made self-consistent at the one k-point (¼, ¼, ¼). Each run begins with a rough one in PBEsol, which in a charged cell gives a BRMIX warning, as it starts from neutral atoms. Every run is a single point at a structure that r²SCAN relaxed in our DFT code, in a cell that a learned potential had quenched. A defect's structure is a minimum from a search about one site. It needn't be the lowest there, nor its charge the stable one. The cell has one defect for about 100 O, and a uniform background cancels any charge. Its O are matched to the perfect film's by the least movement, which also names any vacant site, and a distance from the defect is from the nearest of that site and its H. r²SCAN and LAK are meta-GGAs, and HSE06 is a screened hybrid. A shift is a core electron's binding energy, as XPS sees it, less its element's mean in the perfect cell. An initial-state shift has no hole, and is that of the depth of r²SCAN's 1s level, for the metals too. A shift with the hole comes from the cost in total energy of taking an electron from one atom's O 1s, In 3d, Ga 2p or Zn 2p shell and out of the cell, while the valence electrons relax, without spin, and the atoms and the other core electrons are held. That cost less the 1s level's depth is set against its mean over eight O, or two atoms of that metal, drawn at random from the perfect cell, and the difference is added to the initial-state shift. A defect's cell is aligned with the perfect one on the levels of the half of the atoms that lie furthest from the defect. The atoms described are any hydroxyl's O, the nearest metal to any H on metal and, where electrons are trapped, the nearby metal or pair of metals whose spheres gain most s electrons in r²SCAN. Beside an H, those must also match the metals that hold the electrons in our DFT code. If that leaves no O or no metal, the most changed one is added, which is that within 4 Å whose 1s level the defect moves most, up or down. In, Ga and Zn count as bonded to O within 2.65, 2.35 and 2.5 Å, and to H within 2.45, 2.2 and 2.25, and H to O within 1.3.", "film's_making": "The film is modelled by 7 cubic, periodic and stoichiometric cells of 162 atoms, with no surface and no hydrogen of their own. A learned potential cooled each from a melt, at 10 K/ps from 1,900 to 700 K, at no pressure. 5 more of this film's cells were dropped for beginning to crystallise. r²SCAN relaxed the cells to zero pressure, though a cube keeps a shear stress of about 1 GPa, and aged them: it put a vacancy (neutral, and +2) or a proton at each O, or a hydride beside each metal atom, relaxed, undid that and relaxed again, and kept any form that was over 0.04 eV lower with no O–O or metal–metal bond. A wider search can still find lower ones. A sputtered or ALD film isn't made so, and its structure may differ.", "known_errors": "An initial-state shift can have the wrong sign beside a defect: in our first 450 or so defects, r²SCAN's hole added 0.4 to 1.0 eV at a hydroxyl, and took 0.3 to 1.0 eV from a metal with trapped electrons, 0.2 ± 0.1 from a hydride's metal and 0.1 ± 0.2 from an O beside a vacancy. Beside a charged defect that was alone, with no free carriers, the shifts would be roughly 0.2 eV higher for each positive charge and lower for each negative one, which can be 100% of them, and that isn't added. The few drawn atoms leave the zero of the shifts with a hole unsure by about 0.04 eV, or 8% of a shift of 0.5 eV. In five defects' cells, a cutoff of 600 eV or four k-points moved r²SCAN's shifts by at most 0.01 eV, or 2% of their mean size. Between gases, such shifts were within about 5% of those of PySCF with all electrons, though each metal had only two or three gases. No larger cell was tried, and no second code has repeated a film.", "lab_check": "Against hydroxyls' measured O 1s shifts in eight crystalline hydroxides and oxyhydroxides, r²SCAN's were 14% (0.16 eV) off on average, mostly too small, which passes our bar of 25%. LAK's and HSE06's were 12% off. In amorphous InGaZnO₄, ZnGa₂O₄ and ZnAl₂O₄, seven separations of O 1s from a metal's line, less the same in that metal's own oxide, were 92% (0.23 eV) off in r²SCAN, which misses that bar, though the sources themselves scatter by 0.1 to 0.3 eV. The shifts of metal–metal bonds in GaSe and InSe had the right sign and were 33% too small, but are too few for a test. No shift at a vacancy or a hydride was checked.", "series": "XPS shifts: added H atoms in amorphous In–Zn oxide (In:Zn = 1:1)", "cell": {"name": "cell 4, site 126", "atoms_with_no_defect": "In36 Zn36 O90", "side_Å": 12.76, "film's_density_g/cm³": 6.32}, "charge": "−1", "hydrogen_is": "H on metal", "atoms_within_4_Å_of_the_defect_or_described_below,_by_their_numbers_in_this_cell,_xyz_in_Å": "H 162: 0.00 0.00 0.00; In 14: 0.86 1.51 0.56; In 33: -0.59 0.18 -1.94; O 84: 0.36 -1.66 -1.65; O 123: -1.48 -1.22 1.49; O 99: 0.63 2.01 -1.49; O 150: -2.52 0.67 -0.95; O 92: 0.53 0.97 2.56; O 74: -1.28 2.35 0.82; In 7: -0.32 -2.84 -0.02; In 27: -2.58 0.62 1.18; O 113: 2.91 0.24 0.52; In 8: 0.18 -1.03 2.83; O 126: 1.12 -2.53 1.44; Zn 51: 2.20 -1.82 -2.10; Zn 53: -2.23 2.72 -0.87; In 17: 3.05 -1.72 1.33; O 143: -2.10 -0.86 -3.02; O 146: 2.29 2.79 1.46; In 9: -3.51 -1.38 -1.14; O 95: -2.27 -3.08 -0.93; O 149: 2.94 -0.10 -2.67", "about_this_form": ["This form came from a search for H on metal, which usually isn't the lowest at this charge: in r²SCAN a hydroxyl beside a metal–metal bond is often lower."], "atoms": [{"line": "O 1s of atom 84", "is": "the most changed O within 4 Å", "neighbours_(and_how_many_O_each_metal_has)": "Zn at 1.90 Å (4 O), In at 2.10 Å (5 O), In at 2.12 Å (6 O)", "from_the_defect_Å": 2.37, "in_the_perfect_film": "Zn at 1.93 Å (4 O), In at 2.07 Å (5 O), In at 2.10 Å (6 O)", "moved_from_there_Å": 0.45, "initial-state_shift_in_r²SCAN_eV": -0.63, "of_which_the_change_from_the_perfect_film_eV": -0.26, "shift_with_the_hole_eV": {"r²SCAN": -0.61, "LAK": -0.64, "HSE06": -0.64}}, {"line": "In 3d of atom 14", "is": "the nearest metal to an H on metal", "neighbours": "O at 2.10, 2.12, 2.13, 2.31 and 2.41 Å; H at 1.82 Å; nearest metal Zn at 3.11 Å", "from_the_defect_Å": 1.82, "in_the_perfect_film": "O at 2.01, 2.03, 2.10, 2.27 and 2.36 Å; nearest metal Zn at 3.08 Å", "moved_from_there_Å": 0.12, "initial-state_shift_in_r²SCAN_eV": -0.29, "of_which_the_change_from_the_perfect_film_eV": -0.41, "shift_with_the_hole_eV": {"r²SCAN": -0.4, "LAK": -0.43, "HSE06": -0.46}}], "other_atoms_within_4_Å": {"columns": "the atom (and its neighbours), its distance from the defect in Å, its initial-state shift in r²SCAN, and the change in that from the perfect film, in eV", "rows": ["In 33 (5 O and 1 H, was 5 O) 2.04 0.21 0.16", "O 123 (In3Zn) 2.43 -0.40 -0.12", "O 99 (In3Zn, was In3) 2.57 -0.03 -0.17", "O 150 (In3Zn) 2.77 -0.18 -0.05", "O 92 (In3) 2.79 -0.60 -0.17", "O 74 (In2Zn2) 2.80 -0.14 -0.17", "In 7 (6 O) 2.85 -0.21 0.10", "In 27 (6 O) 2.90 -0.20 -0.01", "O 113 (In2Zn2) 2.96 0.17 -0.08", "In 8 (6 O) 3.02 -0.81 0.03", "O 126 (In4) 3.12 -0.47 0.06", "Zn 51 (4 O) 3.54 -0.12 -0.03", "Zn 53 (4 O) 3.62 -0.02 0.00", "In 17 (6 O) 3.75 0.00 -0.02", "O 143 (In3Zn) 3.78 -0.42 -0.24", "O 146 (In3Zn) 3.90 0.12 -0.01", "In 9 (6 O) 3.94 0.40 -0.01", "O 95 (In4) 3.94 0.22 0.00", "O 149 (In2Zn2) 3.98 -0.02 0.08"]}, "initial-state_shifts_in_r²SCAN_of_the_cell's_90_O": {"mean_change_from_the_perfect_film_of_the_12_within_4_Å_eV": -0.09, "greatest_eV": {"here": 0.68, "at_the_same_sites_in_the_perfect_film": 0.67}, "number_over_+0.8_eV": {"here": 0, "at_the_same_sites_in_the_perfect_film": 0}}, "rough_addition_to_the_shifts_beside_the_defect_if_it_were_alone,_with_no_background_or_free_carriers,_as_a_point_charge_in_the_film's_calculated_static_permittivity_eV": -0.18, "mean_seconds_for_one_hole_on_16_vCPUs,_with_the_last_two_starting_from_r²SCAN's_orbitals": {"the start in PBEsol": 242, "r²SCAN": 570, "LAK": 538, "HSE06": 2455}, "run_times": ["r²SCAN ground state, with core levels and field gradients, in VASP, 2 runs (162 to 163 atoms): 439 to 868 s each on 16 vCPUs (AMD EPYC, Intel Xeon).", "single points with a core hole in r²SCAN, then LAK, then HSE06, in VASP, 2 runs (163 atoms): 3,289 to 4,323 s each on 16 vCPUs (AMD EPYC).", "LAK ground state, with core levels and field gradients, in VASP (163 atoms): 970 s on 16 vCPUs (AMD EPYC).", "HSE06 ground state, with core levels and field gradients, in VASP (163 atoms): 2,615 s on 16 vCPUs (AMD EPYC)."]}